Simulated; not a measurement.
{"material": "amorphous SiO₂/largely crystalline HfO₂ with an oxide layer of 75% Yb and 25% Ba", "family": "dipole layers between amorphous silica and largely crystalline hafnia", "design": {"dopant": "Ba", "codopant": "Yb", "share": 75}, "added_cations_1e14_per_cm2": {"Ba": 1.81, "Yb": 5.44}, "method": "Learned potentials made this structure. NEP89 quenched the two films, and PET-MAD relaxed them, and then, with every mass set to 25 u, melted the middle of the stack at 5000 K, held it at 3200 K for 4.5 ps, cooled it to 1400 K in 9 ps and then to 100 K, and relaxed it. r²SCAN in VASP at 420 eV (PAW, Γ point, dipole correction) then relaxed it for up to 12 steps, towards 0.12 eV/Å. Atoms tagged 0 stayed where the potentials put them, and those tagged 2 moved as one body. A threshold shift is the vacuum step of a blank, which is the same stack with a layer of HfO₂, less this stack's. The learned potential is poor for open 4f shells, so it melted Lu in place of Yb, and only the DFT relaxation tells the two apart. There Yb is trivalent, with its 4f electrons held in the core, so their levels are left out of the gap. Our DFT code has no PAW file of Eu, Gd or Yb with 4f in the core, so VASP calculated these cells. The undoped ones are our DFT code's.", "check_against_measurements": "This method missed its check: for six elements, differences between mean shifts were 0.32 V off, where 0.25 was allowed and predicting no change gives 0.44. That supports a large change's direction, and not its size. The other quantities are unchecked. No measured shift was compared for Ba. No measured shift was compared for Yb.", "limits": "There is no silicon channel, gate metal or fixed charge, and the layer was put at the interface by hand. The potentials have no explicit long-range electrostatics. PET-MAD's energies favour large dipoles more than r²SCAN's do, so it probably exaggerates differences between layers. The slab's free faces can set its gap. The melt's height is fixed by an assumed volume for each oxide, which the added thickness mostly repeats.", "note": "This is one small glass. Its step scatters from glass to glass by 0.6 to 1.2 V, depending on the layer, so only the mean of many is a prediction. A state's shares are of its weight inside VASP's PAW spheres, and another division would give other shares.", "zero_of_the_shifts": "The blank only adds HfO₂ to HfO₂, which should shift nothing, yet its vacuum step lies 0.26 ± 0.05 V from that of the stack with no layer, for an unknown cause. So the zero of these shifts is unsure by about that much, and those from the blank were mostly more negative than the measured ones.", "threshold_shift_of_all_cells_V": {"mean": -0.688, "standard_error": 0.084, "cells": 128, "mean_from_the_stack_with_no_layer": -0.423}, "r2SCAN": {"vacuum_step_hafnia_less_silica_eV": -0.737, "slab_gap_eV": 4.18, "highest_filled_state_shares": {"O": 0.9, "Si": 0.0, "Hf": 0.02, "Yb": 0.08, "Ba": 0.0}, "lowest_empty_state_shares": {"O": 0.16, "Si": 0.0, "Hf": 0.8, "Yb": 0.04, "Ba": 0.0}, "threshold_shift_V": -0.903, "largest_force_left_eV_per_angstrom": 1.027, "dopants": {"Ba": {"effective_coordination_number": 5.44, "oxygen_bond_angstrom": 2.728, "share_of_its_oxygens_on_Si": 0.5, "share_of_its_oxygens_on_Hf": 0.57}, "Yb": {"effective_coordination_number": 4.69, "oxygen_bond_angstrom": 2.161, "share_of_its_oxygens_on_Si": 0.4, "share_of_its_oxygens_on_Hf": 0.56}}, "Si_O_Si_bridges": 43, "oxygens_on_one_Si": 10, "O_O_bonds": 0}, "HSE06_on_that_structure": {"slab_gap_eV": 5.228}, "structure_from_the_learned_potentials": {"cell_angstrom": [10.5, 10.5, 29.0], "elements": "O O Si O Si O Si O O O O Si O Si O O Si O O O O O O Si O O O O Si O O O Si Si Si O O Si O O Si O Si O O Si Si O O Si O Si Si O Si Si O O O O O O O O O O O Si O O Si Si O O Hf Hf O O O Hf Hf O O O O Hf Hf O Hf O Hf Hf O O O O O O O Hf Hf O O O O O O O O O Hf Hf O O O Hf Hf O O Hf O Hf O O O O Hf O Hf Hf O Hf Hf O O O O O Hf O Hf O O O O Yb Yb O O O Ba O O Yb O O Yb O Ba Yb O O Yb", "tags": "0000110011101101010100000011000010000101101100111010111101000110010010101112212211121221222121112122111121111221121212222122211122211222121212211111111111111111111", "positions_angstrom": [[2.664, 7.051, 7.352], [5.564, 3.476, 7.823], [6.219, 0.589, 6.853], [2.446, 10.055, 8.763], [4.133, 4.374, 12.631], [8.496, 0.812, 10.528], [6.163, 3.412, 6.322], [1.375, 8.033, 5.319], [10.468, 3.786, 12.24], [6.775, 6.548, 9.964], [0.177, 7.927, 11.863], [8.824, 4.387, 7.14], [5.122, 5.332, 11.722], [2.009, 0.242, 14.091], [7.292, 1.156, 7.965], [0.949, 5.592, 10.706], [5.41, 6.345, 5.829], [4.187, 6.994, 9.76], [6.736, 7.254, 5.52], [0.38, 9.989, 10.218], [0.376, 8.959, 7.57], [8.032, 5.595, 7.82], [9.531, 3.603, 8.381], [0.558, 3.048, 8.403], [3.46, 4.846, 8.401], [6.916, 9.828, 6.118], [3.523, 0.341, 14.67], [6.426, 9.881, 9.816], [0.179, 8.973, 5.972], [4.008, 6.889, 5.135], [3.392, 2.081, 8.423], [5.607, 4.732, 5.505], [1.173, 4.09, 11.276], [7.649, 8.38, 6.31], [3.836, 6.4, 8.279], [9.908, 4.815, 6.0], [5.872, 1.86, 5.856], [0.408, 9.573, 11.781], [5.21, 6.528, 7.428], [1.374, 7.761, 9.579], [4.877, 2.178, 11.18], [7.77, 8.082, 7.921], [5.396, 6.636, 10.808], [9.334, 6.939, 9.762], [9.162, 8.438, 5.673], [3.307, 0.58, 7.801], [7.966, 6.805, 8.895], [1.727, 9.971, 12.645], [4.905, 2.918, 12.648], [0.934, 4.253, 5.894], [2.602, 4.176, 12.103], [4.21, 3.451, 8.687], [7.146, 0.798, 9.588], [7.207, 1.436, 19.295], [1.112, 9.226, 8.972], [8.337, 0.628, 12.147], [0.987, 2.714, 5.273], [4.336, 3.404, 10.269], [1.383, 4.032, 7.424], [1.86, 5.415, 5.261], [4.829, 0.07, 7.549], [1.156, 3.124, 9.919], [6.999, 10.368, 12.738], [2.594, 0.757, 6.346], [7.766, 3.491, 6.341], [1.94, 6.054, 16.641], [0.278, 0.039, 5.465], [2.464, 6.873, 5.732], [5.493, 7.7, 12.034], [0.528, 1.597, 7.654], [0.281, 6.998, 10.492], [1.073, 1.298, 6.124], [4.816, 6.87, 20.222], [1.284, 1.683, 14.233], [3.17, 4.817, 19.878], [2.404, 8.664, 23.444], [0.934, 8.667, 22.051], [9.753, 10.314, 20.093], [8.905, 8.675, 21.844], [2.406, 1.662, 23.444], [8.835, 8.497, 19.551], [9.503, 1.996, 17.711], [10.223, 6.934, 20.135], [1.258, 10.415, 23.865], [6.308, 1.926, 10.44], [2.405, 5.16, 23.442], [10.322, 3.413, 22.329], [4.217, 1.306, 18.054], [7.659, 5.166, 23.428], [3.703, 6.913, 23.814], [5.068, 6.914, 22.339], [5.923, 0.233, 18.516], [3.702, 10.413, 23.819], [2.199, 3.156, 19.686], [7.756, 5.458, 13.888], [2.315, 6.696, 19.55], [8.905, 1.664, 21.846], [9.854, 8.22, 17.844], [0.937, 5.163, 22.046], [5.066, 10.414, 22.341], [6.318, 8.38, 16.637], [7.078, 2.816, 15.728], [4.803, 10.385, 20.22], [4.105, 5.085, 18.094], [3.651, 8.668, 21.858], [9.63, 10.191, 12.557], [7.283, 9.145, 18.434], [4.937, 3.822, 20.192], [2.231, 10.218, 19.726], [6.18, 8.666, 22.045], [5.069, 3.413, 22.338], [6.023, 5.549, 19.172], [9.934, 3.398, 20.252], [6.183, 1.662, 22.052], [5.987, 10.412, 16.452], [10.324, 6.915, 22.327], [0.778, 6.87, 18.125], [8.956, 6.918, 23.797], [6.512, 10.412, 23.863], [7.658, 8.666, 23.43], [8.908, 5.166, 21.843], [3.682, 6.866, 17.089], [1.258, 3.414, 23.865], [8.954, 10.417, 23.807], [3.654, 1.661, 21.858], [9.014, 0.21, 15.481], [0.079, 1.386, 15.934], [9.969, 3.271, 15.42], [7.66, 1.663, 23.434], [10.32, 10.417, 22.331], [3.703, 3.41, 23.814], [3.396, 8.578, 19.718], [3.16, 1.42, 19.752], [6.183, 5.166, 22.044], [6.513, 3.418, 23.859], [1.261, 6.912, 23.86], [7.246, 8.026, 15.004], [8.953, 3.416, 23.8], [9.082, 5.188, 19.735], [3.654, 5.16, 21.858], [9.101, 1.639, 19.615], [0.936, 1.666, 22.049], [6.514, 6.916, 23.858], [7.551, 4.243, 18.835], [7.653, 6.709, 19.773], [5.4, 9.753, 11.556], [2.985, 10.204, 16.721], [4.6, 8.816, 18.079], [4.623, 7.655, 15.552], [4.281, 5.005, 14.109], [3.363, 3.15, 15.859], [6.03, 6.536, 17.455], [8.247, 1.93, 13.079], [8.975, 3.801, 13.624], [1.744, 1.348, 17.081], [1.25, 9.862, 15.287], [8.512, 3.697, 16.899], [9.966, 5.306, 17.946], [9.723, 8.266, 14.791], [7.157, 0.949, 14.899], [4.079, 0.818, 11.312], [2.298, 8.342, 17.723], [5.999, 6.503, 13.931]]}, "structure_after_r2SCAN": {"cell_angstrom": [10.5, 10.5, 29.0], "elements": "O O Si O Si O Si O O O O Si O Si O O Si O O O O O O Si O O O O Si O O O Si Si Si O O Si O O Si O Si O O Si Si O O Si O Si Si O Si Si O O O O O O O O O O O Si O O Si Si O O Hf Hf O O O Hf Hf O O O O Hf Hf O Hf O Hf Hf O O O O O O O Hf Hf O O O O O O O O O Hf Hf O O O Hf Hf O O Hf O Hf O O O O Hf O Hf Hf O Hf Hf O O O O O Hf O Hf O O O O Yb Yb O O O Ba O O Yb O O Yb O Ba Yb O O Yb", "tags": "0000110011101101010100000011000010000101101100111010111101000110010010101112212211121221222121112122111121111221121212222122211122211222121212211111111111111111111", "positions_angstrom": [[2.664, 7.051, 7.352], [5.564, 3.476, 7.823], [6.219, 0.589, 6.853], [2.446, 10.055, 8.763], [4.05, 4.341, 12.666], [8.43, 0.691, 10.469], [6.163, 3.412, 6.322], [1.375, 8.033, 5.319], [10.426, 3.832, 12.148], [6.784, 6.452, 9.962], [0.151, 7.844, 11.828], [8.824, 4.387, 7.14], [5.078, 5.308, 11.789], [1.746, 0.173, 14.053], [7.292, 1.156, 7.965], [0.998, 5.55, 10.595], [5.41, 6.345, 5.829], [4.2, 6.975, 9.771], [6.736, 7.254, 5.52], [0.298, 9.934, 10.189], [0.376, 8.959, 7.57], [8.032, 5.595, 7.82], [9.531, 3.603, 8.381], [0.558, 3.048, 8.403], [3.46, 4.846, 8.401], [6.916, 9.828, 6.118], [3.238, 0.2, 14.682], [6.302, 9.847, 9.736], [0.179, 8.973, 5.972], [4.008, 6.889, 5.135], [3.392, 2.081, 8.423], [5.607, 4.732, 5.505], [1.169, 4.069, 11.223], [7.649, 8.38, 6.31], [3.836, 6.4, 8.279], [9.908, 4.815, 6.0], [5.872, 1.86, 5.856], [0.293, 9.491, 11.748], [5.21, 6.528, 7.428], [1.397, 7.756, 9.564], [4.855, 2.183, 11.179], [7.77, 8.082, 7.921], [5.406, 6.566, 10.808], [9.345, 6.91, 9.732], [9.162, 8.438, 5.673], [3.307, 0.58, 7.801], [7.964, 6.796, 8.888], [1.611, 9.955, 12.564], [4.859, 2.898, 12.666], [0.934, 4.253, 5.894], [2.566, 4.131, 12.07], [4.21, 3.451, 8.687], [7.077, 0.742, 9.558], [6.678, 1.222, 19.076], [1.106, 9.224, 8.969], [8.214, 0.502, 12.076], [0.987, 2.714, 5.273], [4.363, 3.429, 10.268], [1.383, 4.032, 7.424], [1.86, 5.415, 5.261], [4.829, 0.07, 7.549], [1.162, 3.07, 9.906], [6.827, 10.27, 12.583], [2.594, 0.757, 6.346], [7.766, 3.491, 6.341], [1.276, 5.834, 16.155], [0.278, 0.039, 5.465], [2.464, 6.873, 5.732], [5.529, 7.643, 12.004], [0.528, 1.597, 7.654], [0.302, 6.954, 10.445], [1.073, 1.298, 6.124], [4.225, 6.578, 19.864], [1.055, 1.614, 14.231], [2.607, 4.55, 19.525], [1.749, 8.36, 23.1], [0.279, 8.362, 21.707], [9.212, 10.026, 19.781], [8.249, 8.371, 21.499], [1.751, 1.358, 23.1], [8.325, 8.211, 19.258], [8.944, 1.879, 17.445], [9.593, 6.622, 19.835], [0.603, 10.111, 23.521], [6.267, 1.883, 10.424], [1.75, 4.856, 23.098], [9.667, 3.109, 21.984], [3.779, 1.081, 17.817], [7.004, 4.861, 23.084], [3.048, 6.608, 23.47], [4.413, 6.61, 21.994], [5.418, -0.017, 18.353], [3.047, 10.109, 23.475], [1.612, 2.913, 19.435], [7.587, 5.361, 14.114], [1.659, 6.381, 19.318], [8.25, 1.36, 21.502], [9.409, 7.947, 17.564], [0.282, 4.858, 21.701], [4.411, 10.11, 21.997], [5.776, 8.218, 16.453], [6.39, 2.494, 15.546], [4.189, 10.094, 19.932], [3.513, 4.895, 17.708], [2.996, 8.364, 21.514], [9.475, 10.036, 12.506], [6.768, 8.889, 18.236], [4.362, 3.602, 19.814], [1.724, 9.823, 19.189], [5.525, 8.361, 21.701], [4.414, 3.109, 21.994], [5.435, 5.32, 18.756], [9.308, 3.131, 19.935], [5.527, 1.358, 21.708], [5.664, 10.274, 16.297], [9.668, 6.61, 21.983], [0.265, 6.527, 17.805], [8.3, 6.613, 23.452], [5.857, 10.108, 23.519], [7.002, 8.361, 23.086], [8.253, 4.862, 21.499], [3.111, 6.48, 16.44], [0.603, 3.11, 23.521], [8.298, 10.113, 23.462], [2.999, 1.357, 21.514], [8.776, 0.082, 15.362], [-0.233, 1.288, 15.883], [9.521, 3.064, 15.212], [7.005, 1.359, 23.09], [9.665, 10.113, 21.987], [3.047, 3.105, 23.47], [2.89, 8.194, 19.357], [2.474, 1.13, 19.32], [5.527, 4.861, 21.7], [5.858, 3.113, 23.515], [0.606, 6.607, 23.515], [6.896, 8.048, 14.886], [8.298, 3.112, 23.455], [8.465, 4.912, 19.406], [2.999, 4.856, 21.514], [8.57, 1.366, 19.309], [0.281, 1.361, 21.705], [5.859, 6.612, 23.514], [6.945, 4.015, 18.449], [7.054, 6.445, 19.383], [5.192, 9.639, 11.38], [2.489, 9.906, 16.664], [4.138, 8.654, 17.786], [4.195, 7.607, 15.193], [4.13, 4.964, 14.155], [3.78, 2.621, 15.645], [5.498, 6.236, 16.97], [8.108, 1.815, 12.98], [8.787, 3.754, 13.384], [1.305, 1.087, 17.222], [0.916, 9.755, 15.16], [7.934, 3.575, 16.501], [9.404, 5.038, 17.646], [9.417, 8.095, 14.774], [6.895, 0.663, 14.74], [3.975, 0.873, 11.287], [1.923, 7.886, 17.369], [5.839, 6.439, 13.9]]}, "run_times": ["melt and quench of 2 cells with the learned potential PET-MAD, 64 runs (163 atoms): 3,443 to 9,035 s each on 4 vCPUs (AMD EPYC, Intel Xeon).", "r²SCAN relaxation in VASP, 128 runs (163 atoms): 1,469 to 5,126 s each on 16 vCPUs (AMD EPYC, Intel Xeon).", "HSE06 single point in VASP, 4 runs (163 atoms): 1,320 to 2,649 s each on 16 vCPUs (AMD EPYC, Intel Xeon)."]}